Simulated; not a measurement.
{"formula": "CePt2GeSi", "space_group": "P4/nmm", "property": "relaxed structure and formation energy", "method": {"name": "r²SCAN", "program": "our DFT code", "known_error": "On alloys and other crystals with few anions or none in our tests, it missed measured formation enthalpies by 0.05 eV per atom and volumes by 1.5% on average. Its competing phases and elements may have used any of our builds. Put on one zero, their energies agreed within 0.13 meV per atom in nine of ten, but about one magnetic run in fifty ended in another state."}, "notes": ["A learned potential took the relaxation's first steps, and DFT finished it. No distortion of lower symmetry was looked for, except any that an order of spins or orbitals brings, so the crystal may be unstable against one.", "The values with spin–orbit coupling rest on a further run, with no atom moved and the spins started along c. All the others leave it out. In our tests on six compounds, our DFT code and VASP differed by 0.01 eV per atom on average in the coupling's effect on the formation energy.", "The hull is built from a list of measured and predicted phases of these elements, in the same method. Most of those were relaxed by a learned potential and then loosely by DFT, which in a few left the potential's cell as it was.", "In our tests the cohesive energies of 22 transition metals missed by 0.4 eV per atom on average, and a compound carries its elements' errors in proportion.", "The states at the Fermi level are averaged over about 0.1 eV.", "A label such as Pt1 counts that element's sites, in the structure's order.", "The formation energy is relative to fcc Ce, fcc Pt, diamond Ge and diamond Si.", "Our list of phases has no other structure of this formula, so none was compared.", "r²SCAN leaves the 4f electron of trivalent Ce at the Fermi level, which can make an insulator a metal. A partly filled 4f shell has several states in r²SCAN, and a calculation can end in one that is up to 0.1 eV per atom above the lowest.", "r²SCAN can give a metal moments that are too large, or that the real one lacks, and can choose the wrong order.", "The moment on Ce is the spin alone, without the orbital moment, which opposes the spin and is usually larger."], "structure": {"origin_choice": 2, "cell": {"a": 4.332, "c": 9.834}, "sites": [["Ce", "2c", 0.25, 0.25, 0.2532], ["Pt", "2a", 0.75, 0.25, 0], ["Pt", "2c", 0.25, 0.25, 0.6331], ["Ge", "2b", 0.75, 0.25, 0.5], ["Si", "2c", 0.25, 0.25, 0.8758]], "relaxed_in": "r²SCAN", "before_relaxation": {"source": "a calculated one from the Open Quantum Materials Database", "space_group": "P4/nmm", "origin_choice": 2, "cell": {"a": 4.356, "c": 10.02}, "sites": [["Ce", "2c", 0.25, 0.25, 0.2513], ["Pt", "2a", 0.75, 0.25, 0], ["Pt", "2c", 0.25, 0.25, 0.6356], ["Ge", "2b", 0.75, 0.25, 0.5], ["Si", "2c", 0.25, 0.25, 0.8752]]}}, "values": {"formation_energy_eV_per_atom": -1.09, "energy_above_hull_meV_per_atom": 0, "cohesive_energy_eV_per_atom": 5.87, "band_gap_eV": 0.0, "states_at_fermi_level_per_eV_per_atom": 0.61, "unenhanced_sommerfeld_coefficient_mJ_per_K2_per_mol_of_atoms": 1.44, "density_g_per_cm3": 11.36, "volume_Å3_per_atom": 18.45, "magnetic_order": "antiferromagnetic", "kind_of_order_is_decided_in_this_method": true, "net_moment_μB_per_formula_unit": 0.0, "formation_energy_with_spin_orbit_eV_per_atom": -1.077, "band_gap_with_spin_orbit_eV": 0.0, "states_at_fermi_level_with_spin_orbit_per_eV_per_atom": 0.62, "dimensions_of_bonding": 3, "is_polar": false, "nearest_neighbours_Å": {"Pt–Si": 2.39, "Pt–Ge": 2.53, "Ce–Ge": 3.25}, "neighbours": {"Ce": "4 Ge at 3.25 Å, 8 Pt (4 at 3.26 and 4 at 3.30 Å) and 4 Si at 3.32 Å [1 more Si at 3.71 Å]", "Pt1": "4 Si at 2.49 Å, 4 Pt at 3.06 Å and 4 Ce at 3.30 Å", "Pt2": "1 Si at 2.39 Å, 4 Ge at 2.53 Å and 4 Ce at 3.26 Å", "Ge": "4 Pt at 2.53 Å, 4 Ge at 3.06 Å and 4 Ce at 3.25 Å", "Si": "5 Pt (1 at 2.39 and 4 at 2.49 Å) and 4 Ce at 3.32 Å [1 more Ce at 3.71 Å]"}, "shortest_distances_of_other_pairs_Å": {"Si–Si": 3.92}, "lowest_mixture_of_other_formulas": [{"formula": "CePt2Si2", "space_group": "P4/nmm", "share_of_atoms": 0.5, "formation_energy_eV_per_atom": -1.177, "structure_is_from": "the Materials Project"}, {"formula": "CePt2Ge2", "space_group": "P2_1/c", "share_of_atoms": 0.5, "formation_energy_eV_per_atom": -1.005, "structure_is_by_analogy": true}], "energy_above_that_mixture_meV_per_atom": 0}, "notes_on_the_results": {"notes": ["The relaxed crystal is itself among the listed phases, one from OQMD."]}, "run_times": {"relaxation_and_ground_state": ["The learned potential PET-MAD, first guess at the structure, which DFT may not use (10 atoms): 15 s on 4 vCPUs (AMD EPYC).", "Our DFT code, r²SCAN single point, 5 runs (10 atoms): from 11 s (192 k-points, light settings) to 47 s (192 k-points, spin-polarised, light settings) on 4 vCPUs (Intel Xeon), summing to 2.0 min.", "Our DFT code, r²SCAN single point, 8 runs (spin-polarised): from 13 s (20 atoms, 96 k-points, light settings) to 62 s (20 atoms, 256 k-points) on 16 vCPUs (Intel Xeon), summing to 3.2 min.", "Our DFT code, r²SCAN relaxation, 2 runs (spin-polarised, 5 steps): 20 s (10 atoms, 216 k-points) and 97 s (20 atoms, 256 k-points) on 16 vCPUs (Intel Xeon).", "Our DFT code, r²SCAN single point with band energies (20 atoms, 256 k-points, bands at 138 k-points, spin-polarised): 1.9 min on 16 vCPUs (Intel Xeon).", "Our DFT code, r²SCAN single point with density of states (20 atoms, 75 k-points, 600-point k-mesh for the density of states, spin-polarised): 61 s on 16 vCPUs (Intel Xeon).", "Our DFT code, r²SCAN+SOC single point with density of states (20 atoms, 75 k-points, 600-point k-mesh for the density of states): 4.3 min on 16 vCPUs (Intel Xeon).", "Together these used 3.5 vCPU-hours."]}}